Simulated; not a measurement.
{"formula": "TlSrCuCl4", "space_group": "P2_1/m", "property": "electric field gradients and quadrupole couplings", "method": {"name": "r²SCAN+rVV10", "program": "dft", "known_error": "In our tests on 74 crystals, 83 quadrupole couplings of various elements lay typically 10% from the measured ones, and within 25% four times in five, though small ones can be far off."}, "notes": ["The gradients are for atoms at rest. Vzz is the tensor's principal value of largest size. A coupling is the size of eQVzz/h, for the isotope's tabulated quadrupole moment Q (Stone, IAEA, INDC(NDS)-0833, 2021). A site's number counts its element's sites in the structure's order.", "Spin–orbit coupling is left out, which can move the gradients at and beside Tl. In our tests it moved some heavy elements' by next to nothing, and Bi's in Bi₂Se₃ by over half.", "We haven't compared a gradient at Tl with measurement, so the known error doesn't cover it.", "The remaining notes are on the crystal's structure and ground state.", "r²SCAN binds monovalent Cu in halides too weakly against divalent Cu and the metal, by 0.3 to 0.5 eV for each Cu atom in our tests against measurement. So it makes the real CuCl, CuBr and CuI unstable, and halides with less Cu too stable.", "r²SCAN+rVV10 puts Cu's and Ag's filled d levels too high, so such a compound's gap is typically 1 to 2 eV too narrow, and can close.", "With spin–orbit coupling a gap in r²SCAN+rVV10 is usually too narrow, so it needn't be nearer the real one than the gap without."], "structure": {"cell": {"a": 6.564, "b": 6.744, "c": 8.677, "beta": 110.32}, "sites": [["Tl", "2e", 0.2506, 0.25, 0.4371], ["Sr", "2e", 0.2637, 0.25, 0.9425], ["Cu", "2e", 0.7131, 0.25, 0.7939], ["Cl", "2e", 0.9084, 0.25, 0.6282], ["Cl", "2e", 0.9204, 0.25, 0.077], ["Cl", "4f", 0.4747, 0.5093, 0.773]], "relaxed_in": "r²SCAN+rVV10", "starting_structure": "a calculated one from the Alexandria database"}, "values": {"sites": {"Tl": {"Vzz_1e21_V_per_m2": -6.76, "asymmetry": 0.36}, "Sr": {"Vzz_1e21_V_per_m2": 4.57, "asymmetry": 0.67, "isotope": "87Sr", "quadrupole_coupling_size_MHz": 33.7, "highest_NQR_line_MHz": 5.41}, "Cu": {"Vzz_1e21_V_per_m2": 2.53, "asymmetry": 0.66, "Vzz_axis": "at 78° to its shortest bond (to Cl)", "isotope": "63Cu", "quadrupole_coupling_size_MHz": 13.5, "highest_NQR_line_MHz": 7.2}, "Cl1": {"Vzz_1e21_V_per_m2": 8.24, "asymmetry": 0.02, "isotope": "35Cl", "quadrupole_coupling_size_MHz": 16.3, "highest_NQR_line_MHz": 8.14}, "Cl2": {"Vzz_1e21_V_per_m2": 6.01, "asymmetry": 0.15, "isotope": "35Cl", "quadrupole_coupling_size_MHz": 11.9, "highest_NQR_line_MHz": 5.96}, "Cl3": {"Vzz_1e21_V_per_m2": 3.16, "asymmetry": 0.31, "isotope": "35Cl", "quadrupole_coupling_size_MHz": 6.24, "highest_NQR_line_MHz": 3.17}}}, "ground_state": {"method": "r²SCAN+rVV10", "program": "dft", "energy_above_hull_meV_per_atom": 40, "magnetic_order": "none"}, "notes_on_the_results": {"notes": ["By Löwdin's projections, Cu's d orbitals hold 9.86 electrons, and dxy + dx²−y² − (dxz + dyz)/2 − dz² is +0.01, with z along the axis of Vzz. These counts move charge from anions to cations, so they compare only between sites with like neighbours, and to about 0.03 electron. A positive imbalance makes Vzz more positive, but uneven p orbitals, which aren't counted, often outweigh it."]}, "run_times": {"this_property": ["r²SCAN+rVV10 single point with electric field gradients (14 atoms, 120 k-points): 10 s on 16 vCPUs (Intel Xeon).", "r²SCAN+rVV10 single point (14 atoms, 120 k-points): 21 s on 16 vCPUs (Intel Xeon).", "Together these used 8.3 vCPU-minutes."]}}